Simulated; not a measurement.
{"formula": "CaTa4O11", "space_group": "P6_322", "property": "an insulator's band gap by Slater's half-occupation idea, a semilocal stand-in for GW", "method": {"name": "the DFT-1/2 method, starting from the crystal as relaxed in r²SCAN", "program": "VASP 6.6.1; Quantum ESPRESSO 7.5 for the free atoms' tabulated potentials", "run_in": "PBEsol-1/2", "in_general": "Ferreira, Marques and Teles's method (2008) adds to PBEsol the change in an atom's potential on losing half an electron, cut off to give the widest gap. It is self-consistent, without spin–orbit coupling. Against Tran and Blaha's measured gaps (2017), ours average 0.3 eV too wide for 32 semiconductors (at worst 1.0), and too narrow for five wide-gap oxides (0.5), seven wide-gap halides (1.0), and copper(I) oxide and halides (0.9). Quantum ESPRESSO's atomic code gives that change in the potential, and VASP the levels. Our own scripts trim the change, add it to the PAW data, choose the shells and radii, and find the band edges.", "caveats": ["Its base functional and its rule for d shells were kept here partly because the alternatives overshot measured gaps further, and this crystal may have been among those compared."]}, "values": {"band_gap_in_PBEsol-1/2_in_eV": 5.64, "excess_of_the_least_direct_gap_over_the_band_gap_in_PBEsol-1/2_in_eV": 0.05}, "structure": {"cell": {"a": 6.222, "c": 12.287}, "sites": [["Ca", "2c", "1/3", "2/3", 0.25], ["Ta", "2d", "1/3", "2/3", 0.75], ["Ta", "6g", 0.6414, 0, 0], ["O", "4f", "1/3", "2/3", 0.034], ["O", "6g", 0.2457, 0, 0], ["O", "12i", 0.0545, 0.4343, 0.6557]], "relaxed_in": "r²SCAN", "starting_structure": "a measured one from the Crystallography Open Database"}, "notes_on_the_results": {"notes": ["Band gap in PBEsol-1/2, by VASP, on the structure that r²SCAN gave: 5.64 eV, indirect, from Γ to a point near k = (0.29, 0.29, 0.17). The least direct gap is 5.69 eV, at a point near k = (0.17, 0.17, 0.08). Here k is in the reciprocal axes of the conventional cell.", "In plain PBEsol, the valence top's projection on the atoms' orbitals is 94% O p. Half an electron was taken from O 2p.", "The radius was scanned on a coarser k-mesh, where plain PBEsol gives a gap of 3.60 eV. With O 2p's potential cut off at 1.24, 1.45 and 1.70 Å, the gap is 5.48, 5.63 and 5.19 eV, so 1.39 Å was taken, at the peak of a curve through those.", "With the correction, the projection is 97% O p at the valence top, and 89% Ta d at the conduction bottom.", "Band gap in r²SCAN itself, by our DFT code in the ground state: 4.09 eV, indirect, from A to a point near k = (0.32, 0.32, 0.2)."]}, "run_times": {"this_calculation": ["VASP, PBEsol-1/2 ground state and band-edge search, with the coarser runs that choose the correction (32 atoms, 32 k-points): 45 min on 16 vCPUs (Intel Xeon)."]}}